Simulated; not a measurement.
{"formula": "La2Ni2Al", "space_group": "Immm", "property": "plasma frequency and Fermi velocity", "method": {"name": "r²SCAN", "program": "The DFT code and BoltzTraP2 26.3.1", "known_error": "In our tests on 28 metals, its plasma frequencies missed the measured ones by 13% in the median and were mostly too high, most of all in the magnets Fe and FeSn, at 1.7 and 2.6 times the measured."}, "notes": ["BoltzTraP2 interpolated the bands from 313 irreducible k-points. The sums over the Fermi surface are at 300 K, without spin–orbit coupling. The plasma frequency is Drude's, unscreened. All electrons are taken to have one mean free path λ, which isn't calculated. Correlations that make electrons heavier are left out."], "caution": "The crystal's structure or ground state is in some doubt; see the notes after the results.", "values": {"plasma_frequency_eV": 3.43, "rms_fermi_velocity_1e5_m_per_s": 3.53, "resistivity_times_mean_free_path_1e-16_ohm_m2": 15.5, "lowest_plasma_frequency_eV": 3.4, "highest_plasma_frequency_eV": 3.46, "resistivity_times_mean_free_path_along_best_axis_1e-16_ohm_m2": 14.2, "resistivity_times_mean_free_path_along_worst_axis_1e-16_ohm_m2": 16.9}, "structure": {"cell": {"a": 4.335, "b": 5.546, "c": 8.673}, "sites": [["La", "4i", 0, 0, 0.2998], ["Ni", "4g", 0, 0.2499, 0], ["Al", "2b", 0, 0.5, 0.5]], "relaxed_in": "r²SCAN", "starting_structure": "a calculated one from the Alexandria database"}, "ground_state": {"method": "r²SCAN", "program": "dft", "energy_above_hull_meV_per_atom": 24, "magnetic_order": "none"}, "notes_on_the_results": {"notes": ["The plasma frequency is 3.46 eV along b, 3.43 along a and 3.40 along c, with a root mean square of 3.43. On their own k-mesh, these sums have 0.75 states per eV and atom at the Fermi level.", "The resistivity times λ is 14.2 × 10⁻¹⁶ Ω m² along b, 15.5 along c and 16.9 along a, with a harmonic mean of 15.5.", "The remaining notes are on the crystal's structure and ground state.", "Learned potentials relaxed some other structures of this formula and put them higher, and DFT didn't calculate them, so one may still be lower."]}, "run_times": {"this_property": ["r²SCAN single point with band energies, 3 runs (5 atoms, 480 k-points): from 13 s (bands at 130 k-points) to 25 s (bands at 320 k-points) on 4 vCPUs (AMD EPYC), summing to 55 s.", "BoltzTraP2, band interpolation and Boltzmann transport, 2 runs (5 atoms, 5 bands): 4 s (130 irreducible k-points) and 4 s (313 irreducible k-points) on 4 vCPUs (Intel Xeon).", "Together these used 4.2 vCPU-minutes."]}}